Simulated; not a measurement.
{"formula": "Mn2GeTe4", "space_group": "Pnma", "property": "electric field gradients and quadrupole couplings", "method": {"name": "r²SCAN+rVV10", "program": "dft", "known_error": "In our tests on 74 crystals, none a known magnet or with a U, 83 quadrupole couplings lay typically 10% from the measured ones, but small ones can be far off, and in four salts with nearly degenerate d orbitals Fe's Mössbauer splittings were mostly 1.6 to 3 times too large."}, "notes": ["The gradients are for atoms at rest. Vzz is the tensor's principal value of largest size. A coupling is the size of eQVzz/h, for the isotope's tabulated quadrupole moment Q (Stone, IAEA, INDC(NDS)-0833, 2021). A site's number counts its element's sites in the structure's order.", "Spin–orbit coupling is left out, which can move the gradients at and beside Te. In our tests it moved some heavy elements' by next to nothing, and Bi's in Bi₂Se₃ by over half.", "The gradients are those of the magnetic state, whose order, uneven filling of the orbitals or slight distortion can give a site a gradient or an asymmetry that the structure's symmetry forbids. Where it makes a site's atoms differ, the largest is given. An NQR line leaves out the hyperfine field of that order, which would split it.", "The remaining notes are on the crystal's structure and ground state.", "A non-collinear magnetic order, of which none was calculated, may be lower.", "r²SCAN+rVV10 can give a metal moments that are too large, or that the real one lacks, and can choose the wrong order."], "caution": "Some of these results are doubtful; see the notes after them.", "structure": {"cell": {"a": 14.313, "b": 8.255, "c": 6.793}, "sites": [["Mn", "4a", 0, 0, 0], ["Mn", "4c", 0.2326, 0.25, 0.4991], ["Ge", "4c", 0.4149, 0.25, 0.0906], ["Te", "4c", 0.0794, 0.25, 0.2433], ["Te", "4c", 0.4073, 0.25, 0.7103], ["Te", "8d", 0.1692, -0.0056, 0.7595]], "relaxed_in": "r²SCAN+rVV10", "starting_structure": "a calculated one from the Open Quantum Materials Database"}, "values": {"sites": {"Mn1": {"Vzz_1e21_V_per_m2": -0.95, "asymmetry": 0.97, "isotope": "55Mn", "quadrupole_coupling_size_MHz": 7.59, "highest_NQR_line_MHz": 2.02}, "Mn2": {"Vzz_1e21_V_per_m2": 1.16, "asymmetry": 0.73, "Vzz_axis": "at 89° to its shortest bond (to Te)", "isotope": "55Mn", "quadrupole_coupling_size_MHz": 9.28, "highest_NQR_line_MHz": 2.57}, "Ge": {"Vzz_1e21_V_per_m2": -0.59, "asymmetry": 0.02, "isotope": "73Ge", "quadrupole_coupling_size_MHz": 2.82, "highest_NQR_line_MHz": 0.469}, "Te1": {"Vzz_1e21_V_per_m2": 43.4, "asymmetry": 0.31}, "Te2": {"Vzz_1e21_V_per_m2": 51.2, "asymmetry": 0.14}, "Te3": {"Vzz_1e21_V_per_m2": 42.9, "asymmetry": 0.26}}}, "ground_state": {"method": "r²SCAN+rVV10", "program": "dft", "energy_above_hull_meV_per_atom": 36, "magnetic_order": "ferrimagnetic", "kind_of_order_is_decided_in_this_method": false}, "notes_on_the_results": {"notes": ["By Löwdin's projections, Mn1's d orbitals hold 5.40 electrons, and dxy + dx²−y² − (dxz + dyz)/2 − dz² is −0.01, with z along the axis of Vzz; Mn2's d orbitals hold 5.39 electrons, and dxy + dx²−y² − (dxz + dyz)/2 − dz² is +0.04, with z along the axis of Vzz. These counts move charge from anions to cations, so they compare only between sites with like neighbours, and to about 0.03 electron. A positive imbalance makes Vzz more positive, but uneven p orbitals, which aren't counted, often outweigh it.", "At Ge, Te1, Te2 and Te3, a coarser mesh of k-points may change the gradient by up to a quarter, or by 0.04 × 10²¹ V/m² where it is small.", "Where the asymmetry is near 1, Vzz's sign and axis say little.", "The remaining notes are on the crystal's structure and ground state.", "Its opposed Mn moments are equal, as in an antiferromagnet, and it counts as ferrimagnetic only because no symmetry relates their sites."]}, "run_times": {"this_property": ["r²SCAN+rVV10 single point with electric field gradients, 2 runs (28 atoms, spin-polarised): 2.9 min (90 k-points) and 6.5 min (140 k-points) on 16 vCPUs (Intel Xeon).", "r²SCAN+rVV10 single point (28 atoms, 120 k-points, spin-polarised): 4.7 min on 16 vCPUs (Intel Xeon).", "Together these used 3.8 vCPU-hours."]}}